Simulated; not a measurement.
{"formula": "Ho4PdGa12", "space_group": "Im-3m", "property": "orbital make-up of the electronic states", "method": {"name": "r²SCAN, with Löwdin's projections of the states", "program": "our DFT code", "known_error": "In our tests on 61 crystals, our DFT code and VASP agreed within 0.05 eV on a centre and 1 point on a share nine times in ten, but another choice of orbitals often changes a share by 10 to 60% of itself, and typically moves a centre by 0.1 eV, or by 0.3 for an early metal's d and 0.7 for a metal's p."}, "notes": ["Our DFT code projects the states on free atoms' orbitals, made orthogonal by Löwdin's method, and our own script averages over energy, so counts and shares are approximate.", "A shell's centre is the mean energy of the middle 80% of its filled states, over all its element's atoms, and its marks are the means around their 10% and 90% points. Its count includes its share of the bonds, so a formally empty shell has one too.", "Energies are from the Fermi level, and states are counted down to −12 eV, or −17 for Ho 5d, Ga 4s and Ga 4p. A shell may have gaps between its marks, so its centre is a mean and needn't be a level. Weight in a distant band can pull a mark far out, and the centre too.", "Densities of states are of both spins, and are converged to about 5%, except beside narrow peaks and in dips. Those at the Fermi level are averaged over about 0.1 eV, so beside a steep edge they take in its tail.", "The rest of the states lies in shells that aren't named, such as most elements' outer s, or in no orbital, as between the atoms. Most metals' empty p shells aren't projected on, so their neighbours' counts and shares take in part of that weight.", "The d shell of Ho is wide enough to take in part of the neighbours' states, so its weight in the filled states and at the Fermi level can be too high.", "The remaining notes are on the crystal's structure and ground state.", "Ho is calculated as trivalent, with its 4f electrons held in the core, so their moment and levels are left out. Its PAW file is pslibrary's, regenerated with an added f projector that was set by agreement with VASP."], "values": {"filled_shells": {"Ho 5d": {"electrons_per_atom": 2.4, "centre_eV": -2.84, "lower_mark_eV": -7.1, "upper_mark_eV": -0.7}, "Pd 4d": {"electrons_per_atom": 9.2, "centre_eV": -4.01, "lower_mark_eV": -5.4, "upper_mark_eV": -2.5}, "Ga 4s": {"electrons_per_atom": 1.0, "centre_eV": -6.49, "lower_mark_eV": -10.0, "upper_mark_eV": -2.2}, "Ga 4p": {"electrons_per_atom": 2.0, "centre_eV": -3.54, "lower_mark_eV": -8.3, "upper_mark_eV": -0.9}}, "states_at_the_fermi_level_per_eV_per_atom": 0.18, "mean_states_per_eV_per_atom_in_ranges_from_the_fermi_level": {"−1.5 to 0 eV": 0.38, "−0.3 to 0 eV": 0.22, "0 to 0.3 eV": 0.26, "0 to 1.5 eV": 0.3}, "shares_at_the_fermi_level_percent": {"Ga 4p": 45, "Ho 5d": 28, "Ga 4s": 20, "Pd 4d": 3, "the rest": 4}, "states_at_the_fermi_level_per_eV_per_atom_of_its_element": {"Ho 5d": 0.22, "Pd 4d": 0.078, "Ga 4s": 0.05, "Ga 4p": 0.12}}, "structure": {"cell": {"a": 8.531}, "sites": [["Ho", "8c", 0.25, 0.25, 0.25], ["Pd", "2a", 0, 0, 0], ["Ga", "12d", 0.25, 0, 0.5], ["Ga", "12e", 0.2974, 0, 0]], "relaxed_in": "r²SCAN", "starting_structure": "a calculated one from the Materials Project"}, "ground_state": {"method": "r²SCAN", "program": "our DFT code", "energy_above_hull_meV_per_atom": 0, "magnetic_order_without_4f_moments": "none"}, "notes_on_the_results": {"notes": ["Within 1.5 eV of the Fermi level the density of states, per eV and atom and averaged over about 0.1 eV, is highest (0.68) at the lower end of that range. Within 1.5 eV of the Fermi level it is lowest (0.16) at −0.05 eV."]}, "run_times": {"this_property": ["Our DFT code, r²SCAN single point with density of states (17 atoms, 6×6×6 k-mesh, 11×11×11 k-mesh for the density of states): 25 s on 16 vCPUs (AMD EPYC)."]}}